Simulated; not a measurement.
{"formula": "VPd3", "space_group": "I4/mmm", "property": "core-level shift in X-ray photoemission", "of": {"line": "V 2p", "reference": "vanadium, in space group 229"}, "method": {"name": "r²SCAN without spin–orbit coupling, with a core electron lifted to the Fermi level on one atom in a supercell of 32 atoms, and the valence electrons relaxed (ΔSCF). Our own script subtracts the reference crystal's result", "program": "VASP 6.6.1", "known_error": "Our only tests on magnets were ten lines of Fe, Co, Ni, NiO, Co₃Sn₂S₂, CuBi₂O₄ and VN (to which r²SCAN gives moments), of which divalent Cu's lay 1.5 eV below the measured one, and the others from 0.7 below to 0.4 above, while in ionic oxides without moments most lines were about 1 eV too high."}, "notes": ["A positive shift is a higher binding energy than the reference's. The initial-state part is from the level's depth in the ground state, and the screening part is positive where the hole is screened less well than in the reference. Satellites, vibrations and surfaces are left out.", "The level's depth is from the crystal's own cell, and the screening part from two runs of the supercell with the same settings, with the hole and without. There the hole's atom is a species of its own, and the others may have softer PAW files.", "The reference was calculated at its measured structure.", "The remaining notes are on the crystal's structure and ground state.", "r²SCAN can give a metal moments that are too large, or that the real one lacks, and can choose the wrong order."], "values": {"binding_energy_from_the_fermi_level_eV": 511.91, "binding_energy_shift_eV": -0.19, "initial_state_part_eV": 0.82, "screening_part_eV": -1.01, "counted_from": "the Fermi level", "reference_counted_from": "the Fermi level"}, "structure": {"cell": {"a": 3.849, "c": 7.826}, "sites": [["V", "2a", 0, 0, 0], ["Pd", "2b", 0, 0, 0.5], ["Pd", "4d", 0, 0.5, 0.25]], "relaxed_in": "r²SCAN", "starting_structure": "a measured one from the Crystallography Open Database"}, "ground_state": {"method": "r²SCAN", "program": "our DFT code", "energy_above_hull_meV_per_atom": 0, "magnetic_order": "antiferromagnetic"}, "notes_on_the_results": {"notes": ["The spins were started in the crystal's antiferromagnetic order. The reference, vanadium, is calculated with no moments allowed, so any shift includes what the moments themselves do. The calculated moment on V, if it is real, would split the line into a multiplet. That is left out, since the level is averaged over both spins, so a spectrum's tallest peak may lie elsewhere. The hole changes its atom's valence moment from 1.6 to 3.4 μB. A real line then has satellites, and this is the energy of its best screened part."]}, "run_times": {"this_property": ["VASP, r²SCAN ground state with its core levels, 2 runs: 14 s (1 atom, 25×25×25 k-mesh) and 6.9 min (8 atoms, 810 k-points, spin-polarised) on 16 vCPUs (AMD EPYC).", "VASP, r²SCAN ΔSCF core-level binding energy from a ground state and a core-hole run, 2 runs: 2.9 min (27 atoms, 4×4×4 k-mesh) and 21 min (32 atoms, 48 k-points, spin-polarised) on 16 vCPUs.", "Together these used 8.2 vCPU-hours.", "Its runs, timed or not, include those on its reference."]}}